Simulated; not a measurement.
{"formula": "Sr2Zn7", "space_group": "R-3m", "property": "relaxed structure and formation energy", "method": {"name": "r²SCAN", "program": "dft", "known_error": "On alloys and other crystals with few anions or none in our tests, it missed measured formation enthalpies by 0.05 eV per atom and volumes by 1.5% on average. Its competing phases and elements may have used any of our builds. Put on one zero, their energies agreed within 0.13 meV per atom in nine of ten, but about one magnetic run in fifty ended in another state."}, "notes": ["A learned potential took the relaxation's first steps, and DFT finished it. No distortion of lower symmetry was looked for, except any that an order of spins or orbitals brings, so the crystal may be unstable against one.", "The hull is built from a list of measured and predicted phases of these elements, in the same method. Most of those were relaxed by a learned potential and then loosely by DFT, which in a few left the potential's cell as it was.", "The states at the Fermi level are averaged over about 0.1 eV.", "A label such as Sr1 counts that element's sites, in the structure's order.", "The formation energy is relative to fcc Sr (ferromagnetic in r²SCAN, unlike the real metal; the moments lower that metal by about 8 meV per Sr atom) and hcp Zn.", "Our list of phases has no other structure of this formula, so none was compared."], "structure": {"cell": {"a": 5.601, "c": 38.829}, "sites": [["Sr", "6c", 0, 0, 0.3489], ["Sr", "6c", 0, 0, 0.4474], ["Zn", "3a", 0, 0, 0], ["Zn", "6c", 0, 0, 0.1133], ["Zn", "6c", 0, 0, 0.2197], ["Zn", "9d", 0.5, 0, 0.5], ["Zn", "18h", 0.1669, 0.8331, 0.726]], "relaxed_in": "r²SCAN", "before_relaxation": {"source": "a calculated one from the Alexandria database", "space_group": "R-3m", "cell": {"a": 5.717, "c": 39.026}, "sites": [["Sr", "6c", 0, 0, 0.3495], ["Sr", "6c", 0, 0, 0.4482], ["Zn", "3a", 0, 0, 0], ["Zn", "6c", 0, 0, 0.1129], ["Zn", "6c", 0, 0, 0.2199], ["Zn", "9d", 0.5, 0, 0.5], ["Zn", "18h", 0.1661, 0.8339, 0.7257]]}}, "values": {"formation_energy_eV_per_atom": -0.209, "energy_above_hull_meV_per_atom": 46, "cohesive_energy_eV_per_atom": 1.75, "band_gap_eV": 0.0, "states_at_fermi_level_per_eV_per_atom": 0.4, "unenhanced_sommerfeld_coefficient_mJ_per_K2_per_mol_of_atoms": 0.95, "density_g_per_cm3": 5.98, "volume_Å3_per_atom": 19.54, "magnetic_order": "none", "dimensions_of_bonding": 3, "is_polar": false, "nearest_neighbours_Å": {"Zn–Zn": 2.62, "Sr–Zn": 3.23}, "neighbours": {"Sr1": "12 Zn (6 at 3.28, 3 at 3.29 and 3 at 3.33 Å) and 4 Sr (3 at 3.45 and 1 at 3.83 Å)", "Sr2": "18 Zn (6 at 3.23, 6 at 3.47 and 6 at 3.52 Å) and 2 Sr at 3.83 and 4.08 Å", "Zn1": "6 Zn at 2.81 Å and 6 Sr at 3.29 Å [icosahedron]", "Zn2 and Zn3": "9 Zn (6 at 2.62 to 2.66 and 3 at 3.23 Å) and 3 Sr at 3.23 Å", "Zn4": "8 Zn (2 at 2.62, 2 at 2.63 and 4 at 2.80 Å) and 4 Sr at 3.47 Å [icosahedron]", "Zn5": "7 Zn at 2.65 to 2.81 Å and 5 Sr (2 at 3.28, 1 at 3.33 and 2 at 3.52 Å) [icosahedron]"}, "lowest_mixture_of_other_formulas": [{"formula": "SrZn5", "space_group": "Pnma", "share_of_atoms": 0.667, "formation_energy_eV_per_atom": -0.26, "structure_is_from": "the Materials Project"}, {"formula": "SrZn2", "space_group": "Imma", "share_of_atoms": 0.333, "formation_energy_eV_per_atom": -0.246, "structure_is_from": "the Materials Project"}], "energy_above_that_mixture_meV_per_atom": 46}, "notes_on_the_results": {"notes": ["The relaxed crystal is itself among the listed phases, one from Alexandria.", "No lower state came from starting with parallel spins."]}, "run_times": {"relaxation_and_ground_state": ["The learned potential PET-MAD, first guess at the structure, which DFT may not use (18 atoms): 10 s on 4 vCPUs (Intel Xeon).", "r²SCAN single point, 4 runs (18 atoms): from 21 s (32 k-points, spin-polarised) to 27 s (100 k-points, spin-polarised, light settings) on 4 vCPUs, summing to 98 s.", "r²SCAN single point (18 atoms, 100 k-points, spin-polarised, light settings): 12 s on 16 vCPUs (Intel Xeon).", "r²SCAN relaxation (18 atoms, 121 k-points, 5 steps): 12 s on 16 vCPUs (AMD EPYC).", "r²SCAN relaxation (18 atoms, 338 k-points, 5 steps): 74 s on 4 vCPUs (Intel Xeon 6975P-C).", "r²SCAN single point with band energies (18 atoms, 144 k-points, bands at 94 k-points): 27 s on 4 vCPUs (AMD EPYC 9R45).", "Together these used 20 vCPU-minutes."]}}